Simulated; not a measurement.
{"property": "adsorption energy", "adsorbate": "BuPO3H2", "adsorbate_name": "butylphosphonic acid", "adsorbate_formula": "C4H11O3P", "surface": "Mo(110), with half a layer of O in threefold hollows (2×1)", "series": ["Adsorption of butyl compounds, BuX, on Mo(110), with half a layer of O in threefold hollows (2×1), changing the head group X", "Adsorption of BuPO3H2 on metals with adsorbed O, changing the metal, with its usual cover of O", "Adsorption of BuPO3H2 on the metals, nitrides and oxides that meet in selective deposition, changing the surface"], "definition": "The energy of the slab with one adsorbate, less those of the relaxed clean slab and the free adsorbate, so that a negative one means binding. It has no zero-point, thermal or spin–orbit term.", "method": "Plane-wave PAW DFT, with a dipole correction and Gaussian smearing of 0.2 eV, extrapolated to none. r²SCAN+rVV10 relaxed the slabs at a cutoff of 570 eV with a shifted 2×2 mesh, and their energies are single points with a shifted 3×3 mesh. rev-vdW-DF2 and vdW-DF2 each relaxed the lowest structure and its references again, with no search of its own (so a looser form may be lower in it) and with the slab scaled to its own lattice, at 510 eV (570 for vdW-DF2). The free adsorbate is in a box, at Γ with 0.01 eV of smearing, relaxed from a conformer that the learned potential OrbMol chose. The DFT code's cutoffs are the middle of a smooth edge, and its single points have its search for lower electronic states. The slab's runs have no spin.", "slab": "The slab was cut from the bulk crystal, with 4 atomic layers. The lowest 2 are held at the bulk's places. Its pattern was then repeated in a wider cell. Its cell has 104 Mo and 13 O, and one adsorbate on one side, which is 0.55 per nm².", "search": "The learned potential PET-MAD with D3 and another learned potential proposed poses from 240 starts and 48 further moves. DFT took a few steps in 13 trials, and went on to relax 5. The search was for the whole molecule, and didn't look for its reactions, whose products may lie much lower. Starts were put in contact, so a barrier may lie between the gas and a structure here.", "known_errors": "This sort of face wasn't checked against measurements. On others r²SCAN+rVV10 mostly bound small adsorbates too strongly, with mean errors of 23% for atoms, radicals and CO on bare metals, 31% for other molecules there and 41% on bare conducting compounds. Against the RPA on its own structures, on Cu, Ru, Mo and TiN, r²SCAN+rVV10 bound molecules more strongly by 0.42 eV on average (44%, in 38 cases), and atoms and radicals by 0.45 eV (12%, in 17). rev-vdW-DF2 did so by 21% and 13%. In 70 random cases, two searches that were at least as thorough as this one differed by over 0.05 eV in five (by up to 1.2 eV, or about 50%), and in a sixth only one of them found a minimum with the molecule whole. So a lower structure is missed in a few per cent or more. In 25 cases, 1.3 to 2 times the area moved the energy by 0.02 eV on average (1%), and 0.19 at most. On ten metallic faces two more held layers moved CO's and O's energies by 0.06 eV on average (2%), and by 0.13 at most.", "notes": ["The pattern of O is borrowed from W(110)."], "adsorption_energy_eV": {"r²SCAN+rVV10": -2.46, "rev-vdW-DF2": -2.17, "vdW-DF2": -1.74}, "agreement": "The 3 functionals agree on the sign. They span 0.72 eV, or 29% of r²SCAN+rVV10's value.", "lower_product_from_another_start": {"about": "So in r²SCAN+rVV10 the whole adsorbate is at best metastable. The barrier to this wasn't calculated and may be high, and other products may lie lower.", "binding": "It is split into C4H10O3P (bonded to the surface's Mo) and H (bonded to the surface's O). Within the adsorbate 1 O–H bond opened. Within the slab 1 Mo–O bond opened.", "energy_from_the_same_zero_eV": {"r²SCAN+rVV10": -2.72, "rev-vdW-DF2": -2.42, "vdW-DF2": -2.11}}, "log10_of_the_desorption_rate_per_s": {"about": "Only an estimate, which takes the binding energy for the barrier. Its prefactor of 1e16 per second is assumed, and could be off by two or three powers of ten. Each 0.1 eV of error in the energy is about another, and r²SCAN+rVV10 mostly binds too strongly, so the true rate is probably higher, and may lie outside the range. A reaction may come first.", "150 °C": {"r²SCAN+rVV10": -13, "range_over_the_functionals": [-13, -5]}, "300 °C": {"r²SCAN+rVV10": -6, "range_over_the_functionals": [-6, 1]}}, "in_r²SCAN+rVV10": {"geometry": {"about": "A bond here is a distance within 0.4 Å of the sum of two covalent radii, or 0.3 Å with H.", "binding": "1 of its O is bonded to 3 Mo of the surface, in a hollow with no atom of the next layer beneath it. It donates 2 hydrogen bonds.", "bonds_to_the_surface": {"adsorbate O (which had bonds to 1 P) to surface Mo (which had 1 O among its neighbours)": {"ang": [2.18, 2.5], "bond_index_ICOBI": [0.27, 0.11]}, "adsorbate O (which had bonds to 1 P) to surface Mo (which had 2 O among its neighbours)": {"ang": [2.26], "bond_index_ICOBI": [0.2]}}, "hydrogen_bonds_ang": [{"adsorbate O–H···O": 1.61}, {"adsorbate O–H···O": 1.64}], "height_of_its_lowest_O_over_the_outermost_O_ang": 0.41, "its_most_changed_bonds_free_and_adsorbed_ang": {"P–O": [[1.468, 1.556], [1.604, 1.549], [1.601, 1.546]], "O–H": [[0.963, 1.017], [0.964, 1.013]], "P–C": [[1.787, 1.773]]}, "largest_move_in_the_slab_but_for_H_ang": {"O": 0.12}, "shortest_distance_to_its_periodic_images_ang": 6.83}, "parts_of_the_energy_eV": {"straining_the_slab": 0.25, "straining_the_adsorbate": 0.72, "joining_the_two_in_those_shapes": -3.43}, "rVV10's_term_within_the_whole_eV": -0.72, "bader_charges_e": {"net_on_the_adsorbate's_atoms": 0.07, "at_its_closest_bonds_before_and_after": {"surface Mo (which had 2 O among its neighbours)": [0.62, 0.73], "adsorbate O (which had bonds to 1 P)": [-1.54, -1.5], "surface Mo (which had 1 O among its neighbours)": [0.38, 0.51]}}, "dipole_of_the_free_adsorbate_debye": 1.45, "work_function_clean_and_covered_eV": [5.18, 4.47], "d_band_centre_of_the_clean_site_from_the_fermi_level_eV": {"Mo": -0.36}, "other_relaxed_structures": [{"binding": "1 of its O is bonded to 3 Mo of the surface, in a hollow with no atom of the next layer beneath it. It donates 2 hydrogen bonds.", "closest_bonds": ["adsorbate O (which had bonds to 1 P) to surface Mo (which had 1 O among its neighbours), 2.19 Å", "adsorbate O (which had bonds to 1 P) to surface Mo (which had 2 O among its neighbours), 2.30 Å"], "energy_from_the_same_zero_eV": -2.41}], "structure": {"about": "In Å, from the slab's nearest atom, with z along the outward normal.", "cell_ang": [[13.704, 0.0, 0.0], [-5.41, 13.261, 0.0], [0.0, 0.0, 32.0]], "adsorbate": ["C 5.22 -4.77 2.59", "C 4.25 -3.67 2.99", "C 2.86 -3.90 2.40", "C 1.90 -2.75 2.72", "P 0.36 -2.82 1.86", "O 0.63 -2.99 0.34", "O -0.48 -4.03 2.32", "O -0.42 -1.50 2.09", "H 4.87 -5.76 2.89", "H 5.35 -4.79 1.50", "H 6.21 -4.60 3.02", "H 4.62 -2.70 2.65", "H 4.17 -3.62 4.08", "H 2.97 -3.99 1.31", "H 2.44 -4.86 2.74", "H 1.68 -2.69 3.79", "H 2.35 -1.79 2.43", "H -0.83 -4.56 1.53", "H -0.26 -0.78 1.39"], "nearest_atoms_of_the_slab": ["O 0.00 0.00 0.00", "O -1.09 -5.08 -0.01", "Mo -0.79 -3.41 -1.26", "Mo 0.97 -1.40 -1.24", "Mo 1.87 -4.45 -1.27", "O 2.60 -0.98 -0.08", "O 5.12 -1.99 -0.09", "O 1.48 -6.08 -0.07", "Mo -1.60 -0.38 -1.23", "Mo 4.31 -5.46 -1.28", "Mo 3.50 -2.42 -1.25", "O 4.02 -7.07 -0.09", "Mo 5.98 -3.46 -1.22", "O -3.58 -4.05 -0.08", "O -2.48 1.07 -0.10", "O 7.64 -3.00 -0.10", "Mo -0.17 -6.51 -1.20", "Mo -2.69 -5.51 -1.21", "Mo 6.88 -6.51 -1.28", "Mo 0.39 1.63 -1.27", "Mo 1.33 -2.96 -3.47", "O 6.54 -8.11 -0.10"]}}, "as_the_other_functionals_relaxed_it": {"rev-vdW-DF2": {"lattice_longer_by_percent": 0.1, "bond_from_its_O_to_Mo_ang": 2.18}, "vdW-DF2": {"lattice_longer_by_percent": 2.7, "binding": "1 of its O is bonded to 2 Mo of the surface. It donates 2 hydrogen bonds.", "bond_from_its_O_to_Mo_ang": 2.25}}, "orbital_levels_from_the_vacuum_eV": {"about": "An empty level within 1.2 eV of the vacuum is left out.", "r²SCAN+rVV10": {"free_adsorbate": {"highest_filled": -7.17}}}, "runs_below": "They are those on the slab with its adsorbate, and any that ran out of memory. The references' had like inputs, and are left out with their warnings. The first steps were stopped after six on purpose, which the DFT code can call a failure.", "run_times": ["relaxations with a learned potential, and not DFT (136 atoms): 53 s on one shared H100.", "search for poses with the learned potential PET-MAD-S 1.6.0 and D3 (136 atoms): 1,257 s on 16 vCPUs (AMD EPYC).", "r²SCAN+rVV10 first steps from several poses in the DFT code, 4 runs (136 atoms): 866 to 1,602 s each on 16 vCPUs (AMD EPYC).", "r²SCAN+rVV10 relaxation, 5 runs (136 atoms): 887 to 1,924 s each on 16 vCPUs (AMD EPYC).", "r²SCAN+rVV10 single point, 4 runs (136 atoms): 339 to 780 s each on 32 vCPUs (AMD EPYC).", "rev-vdW-DF2 relaxation, 2 runs (136 atoms): 652 to 1,168 s each on 16 vCPUs (AMD EPYC).", "rev-vdW-DF2 single point, 2 runs (136 atoms): 140 to 177 s each on 32 vCPUs (AMD EPYC).", "vdW-DF2 relaxation, 2 runs (136 atoms): 1,607 to 2,097 s each on 16 vCPUs (AMD EPYC).", "vdW-DF2 single point, 2 runs (136 atoms): 172 to 178 s each on 32 vCPUs (AMD EPYC)."]}